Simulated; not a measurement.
{"property": "capture of carriers at a defect's level", "host": "4H-SiC", "formula": "SiC", "space_group": "P6_3mc", "defect": "Mg on a site of Si", "symbol": "Mg_Si", "level": "(+1/0)", "lies_on": "the quasi-cubic site of Si", "series": ["Capture at the levels of Mg_Si in 4H-SiC", "Capture at the (+1/0) level of Mg_Si in 4H-SiC, alone and with a neighbouring defect", "Capture at the (+1/0) level of defects on a site of Si in 4H-SiC", "Capture at the (+1/0) level of Mg on a group-IV site, in several hosts"], "method": "Every value is calculated by DFT, and not measured, in our plane-wave PAW DFT code. Each is under its method's name: the screened hybrid HSE06; DD-r²SCAN, which is r²SCAN with a share of 1/ε∞ = 0.151 of unscreened exact exchange; the middle-range hybrid HISS; or plain r²SCAN, whose gap is too narrow. The cell has 160 sites, on r²SCAN's lattice, with a shifted 2×2×2 k-mesh and smooth cutoffs centred on 390 eV (HSE06, DD-r²SCAN, HISS and r²SCAN). Each charge's start came from a search of many sites, shapes and spins in r²SCAN and HSE06, on an earlier build. HSE06 relaxed those starts. To find two states that a downhill path joins, one charge's structure is then given the other charge and relaxed. Each method relaxed both states at those spins, and followed each along the line through the minima, with closed shells kept unpolarised. Lower electronic states were searched for at both minima's structures, and not at the other points. The points take a looser SCF tolerance than the default, which moved a test's energy by under 0.2 meV. Where the carrier leaves its orbital on the defect, the difference of the two curves is extended as a straight line. Levels have Kumagai and Oba's correction (Phys. Rev. B 89, 195205), and count from that method's own band edges. The ions beyond the cell are added, as a second vibration that a point charge displaces, to the relaxation energies, Huang–Rhys factors, light, barriers and cross-sections. Cross-sections follow Alkauskas, Yan and Van de Walle (Phys. Rev. B 90, 075202), on each method's anharmonic curves. All take HSE06's electron–phonon coupling with the bands within 26 meV of the edge, uncorrected for the cell's charge, and a point charge's Sommerfeld factor at HSE06's harmonic mean mass. That analysis is by our own code. There is no spin–orbit coupling, dispersion term, vibrational entropy or narrowing of the gap by vibrations.", "lab_check": {"result": "This kind missed most of the marks that were set before it was compared with measurements. Only its levels passed. The figures are HSE06's, mostly for Si, Ge and GaN, and no gate oxide or silicon nitride was checked.", "levels": "Passed in HSE06 and DD-r²SCAN, and missed in the other two. 55 of 57 were found, and missed by 0.13 eV on average (10% of the gap), and by up to 0.67. DD-r²SCAN's missed by 0.13, HISS's by 0.18 and r²SCAN's by 0.28. Differences within a host missed by 0.14 eV, which is 90% of their mean size, though those over 0.2 eV had the right sign in 93% of pairs. The only three in oxides (Ga₂O₃ and ZnO) were all about 0.4 eV too shallow (34 to 71% of their depth). HSE06's gaps of GaN and AlN are 8% too narrow, and the other hybrids' 5 to 16% too wide. Oxides' gaps may be further off.", "relaxation_energies": "Missed. 20 were too large by 0.17 eV on average (53% of the measured mean), as an offset and not a factor, and the other hybrids' were larger still. In GaN about 0.07 eV of that comes from how the measured ones are defined. Changes within a host were good to 28%, and those over 0.1 eV had the right sign in 96% of pairs. Ten phonon energies were 37% too low, largely as they leave out the ions beyond the cell.", "light": "Missed. All 16 energies were too low, by 0.45 eV on average (17%; DD-r²SCAN's missed by 12% and HISS's by 11%) and by up to 1.3 in ZnO, though changes over 0.2 eV within a host all had the right sign. Ten widths in GaN were within 11% on average, but their order was unreliable.", "cross_sections": "Missed badly. 30 of 44 got a value. The 16 that release under three times their relaxation energy were off by a median factor of 10, and by up to 10⁵. The other 14 were off by a median factor of about 6,000, and by up to 10¹⁰ or more, nearly all too low, as were all 7 at attractive centres.", "barriers": "Missed. The cross-sections' own had a value for only 11, which missed by 0.02 eV on average, or as much as their size. Of the 16 classical barriers on the curves, 8 were under 0.1 eV, and the rest were 0.12 to 2.3 eV. So a high barrier or a small cross-section here doesn't show that the real capture is slow."}, "known_error": "A random sample, of 69 levels of 25 defects, was repeated in HSE06 in a cell about twice as large, at one k-point. In gaps over 2 eV the levels moved by 0.3% of the gap on average, the relaxation energies by 1.5% of their mean and the barriers by 5% of theirs. In narrower gaps those were 1.3%, 7% and 27%, the last mostly in a few cases. Cross-sections typically moved under twofold, but at worst by over 10⁵ (in Ge). By the later, fuller set of those repeats, about one in nine distances between the minima, and one in seven Huang–Rhys factors, moved by 10% or more. Searching 26 crossings in all coordinates changed their barriers by about 20% of their mean, and lowered 5 by over 0.1 eV. In a small cell, VASP's HSE06 repeated 172 sums of the two relaxation energies to 0.3% of their mean in the wider gaps, and to 0.5% in the narrower. In one more it ended in another electronic state, and was 55% higher. A barrier that rests on an extended curve is rough. Searching 61 defects again, with three times the random moves, found a lower state at 7 of their 183 stable charges (4%).", "definitions": "Q is the mass-weighted distance along the straight line from the higher charge's minimum (x = 0) to the lower's (x = 1). A charge's relaxation energy is its energy at the other's structure above its own minimum. Its phonon energy is from the cell's curvature along Q about that minimum, and its Huang–Rhys factor counts the phonons in its relaxation. A barrier on the curves is the least classical energy at which the two states meet, with the carrier at its band's edge. Tunnelling or a crossing off the line can make a real activation energy far lower, and a repulsive centre's field adds to it. Marcus's is (released − λ)²/4λ, for the mean relaxation energy λ, where the two are within twofold. A capture is inverted if it releases more than the final charge's relaxation energy. Light's energies are vertical ones, between the level and that band's edge. They're given where they lie in the gap and both charges keep the carrier on the defect, and don't show that it glows. A width is at half height, for a Gaussian. It takes one vibration along the line for all those in the cell, and so is narrower than they would give wherever soft and stiff ones both take part. A cross-section is for direct capture by many phonons alone, into one final structure, and is the coefficient over √(3kT/m), with the density-of-states mass. It leaves out capture through excited or hydrogen-like states, other vibrations, Auger capture and light, so a real one can be far larger. The carrier is taken to be in its band, though many oxides trap holes by themselves. A host's atom between the sites, with an empty site beside it, has sometimes just swung aside by about 1 Å, with its bonds whole. A small v is a vacancy.", "band_gap_eV": {"HSE06": 3.14, "DD-r²SCAN": 3.5, "HISS": 3.68, "r²SCAN": 2.61}, "level_above_valence_band_eV": {"HSE06": 0.32, "DD-r²SCAN": 0.45, "HISS": 0.52, "r²SCAN": 0.03}, "distance_between_the_minima_u½Å": {"HSE06": 0.73, "DD-r²SCAN": 0.76, "HISS": 0.86, "r²SCAN": 0.57}, "longest_move_of_an_atom_Å": {"HSE06": 0.05, "DD-r²SCAN": 0.05, "HISS": 0.06, "r²SCAN": 0.05}, "part_of_each_relaxation_energy_from_ions_beyond_the_cell_eV": 0.09, "states": [{"charge": 1, "net_spin_μB": 3, "structure_in_HSE06": "One Mg lies on a 4-fold site of Si, with 4 C at 2.12 to 2.15 Å.", "relaxation_energy_eV": {"HSE06": 0.3, "DD-r²SCAN": 0.32, "HISS": 0.4, "r²SCAN": 0.21}, "phonon_energy_meV": {"HSE06": 57, "DD-r²SCAN": 57, "HISS": 59, "r²SCAN": 56}, "Huang_Rhys_factor": {"HSE06": 4.4, "DD-r²SCAN": 4.7, "HISS": 6.0, "r²SCAN": 2.9}}, {"charge": 0, "net_spin_μB": 2, "structure_in_HSE06": "One Mg lies on a 4-fold site of Si, with 4 C at 2.06 to 2.16 Å.", "relaxation_energy_eV": {"HSE06": 0.33, "DD-r²SCAN": 0.36, "HISS": 0.46, "r²SCAN": 0.21}, "phonon_energy_meV": {"HSE06": 63, "DD-r²SCAN": 64, "HISS": 66, "r²SCAN": 62}, "Huang_Rhys_factor": {"HSE06": 4.5, "DD-r²SCAN": 4.9, "HISS": 6.3, "r²SCAN": 2.7}}], "electron_capture": {"reaction": "Mg_Si(+1) + e⁻ → Mg_Si(0)", "centre": "attractive", "energy_released_eV": {"HSE06": 2.82, "DD-r²SCAN": 3.05, "HISS": 3.16, "r²SCAN": 2.58}, "barrier_rests_on_an_extended_curve_in": "HSE06, DD-r²SCAN, HISS and r²SCAN", "barrier_on_the_curves_eV": {"HSE06": "over 2.5", "DD-r²SCAN": "over 2.5", "HISS": "over 2.5", "r²SCAN": "over 2.5"}, "Marcus's_barrier_eV": {"HSE06": "over 2.5", "DD-r²SCAN": "over 2.5", "HISS": "over 2.5", "r²SCAN": "over 2.5"}, "emitted_light_eV": {"HSE06": 2.49, "DD-r²SCAN": 2.69, "HISS": 2.7, "r²SCAN": 2.37}, "its_width_at_0_K_eV": {"HSE06": 0.36, "DD-r²SCAN": 0.39, "HISS": 0.44, "r²SCAN": 0.28}, "absorbed_light_that_frees_the_carrier_eV": {"HSE06": 3.12, "DD-r²SCAN": 3.37, "HISS": 3.56}, "doubts_on_the_cross_section": "In HSE06 the capture releases over three times its relaxation energy, where one vibration gives far too little, and other routes usually take over. An attractive centre often captures much faster through its hydrogen-like states.", "direct_multiphonon_cross_section_at_300_K_cm²": {"HSE06": "under 1e-24", "DD-r²SCAN": "under 1e-24", "HISS": "under 1e-24", "r²SCAN": "under 1e-24"}, "in_HSE06": {"coupling_eV_per_u½Å": 0.0063, "coupling_taken_at": "Mg_Si(0)", "Sommerfeld_factor_at_300_K": 9.5}}, "hole_capture": {"reaction": "Mg_Si(0) + h⁺ → Mg_Si(+1)", "centre": "neutral", "energy_released_eV": {"HSE06": 0.32, "DD-r²SCAN": 0.45, "HISS": 0.52, "r²SCAN": 0.03}, "barrier_rests_on_an_extended_curve_in": "DD-r²SCAN", "barrier_on_the_curves_eV": {"HSE06": 0.0, "DD-r²SCAN": 0.02, "HISS": 0.01, "r²SCAN": 0.04}, "Marcus's_barrier_eV": {"HSE06": 0.0, "DD-r²SCAN": 0.01, "HISS": 0.01, "r²SCAN": 0.04}, "emitted_light_eV": {"DD-r²SCAN": 0.13, "HISS": 0.12}, "absorbed_light_that_frees_the_carrier_eV": {"HSE06": 0.65, "DD-r²SCAN": 0.81, "HISS": 0.98, "r²SCAN": 0.24}, "no_cross_section": "No usable electron–phonon coupling was obtained."}, "agreement_between_methods": {"the_level_lies": {"in the gap's lower half": "HSE06, DD-r²SCAN, HISS and r²SCAN"}, "the_lower_barrier_on_the_curves_is": {"the hole's": "HSE06, DD-r²SCAN, HISS and r²SCAN"}, "the_electron's_capture_is": {"inverted": "HSE06, DD-r²SCAN, HISS and r²SCAN"}, "the_hole's_capture_is": {"inverted": "HSE06, DD-r²SCAN and HISS", "not inverted": "r²SCAN"}, "range_of_λ_among_the_hybrids_as_percent_of_its_mean": 32}, "atoms_in_HSE06": {"orbital_that_takes_the_carrier": "By Löwdin's projections at x = 0.5 and one k-point, which can make like atoms differ, it has 36% on C4 (mostly p) and 22% on C1 (mostly p), and 9% on the half of the atoms that is furthest from the defect.", "bonds_and_near_distances_that_change_most_Å_from_+1_to_0": ["C4–Mg1 2.153 → 2.065", "C1–Mg1 2.116 → 2.070", "Si2–C4 1.863 → 1.822", "Si1–C1 1.867 → 1.826", "C3–Mg1 2.117 → 2.157", "C2–Mg1 2.116 → 2.152"], "columns": "atom | place at x = 0, in Å from the defect's middle | move to x = 1, in Å | moments at x = 0 and 1, in μB | Bader charges likewise", "nearest_atoms": ["Mg1 | 0.00 0.00 0.00 | 0.00 0.02 0.04 | 0.18 0.12 | 1.60 1.62", "C1 | 0.00 2.01 -0.65 | 0.00 -0.05 -0.01 | 0.39 0.14 | -2.51 -2.77", "C2 | 1.75 -1.00 -0.65 | 0.01 -0.01 -0.01 | 0.39 0.42 | -2.51 -2.48", "C3 | -1.75 -1.01 -0.65 | -0.01 -0.01 -0.01 | 0.39 0.43 | -2.51 -2.46", "C4 | 0.00 0.00 2.15 | 0.00 -0.02 -0.05 | 0.39 0.06 | -2.52 -2.84", "Si1 | 0.00 1.81 -2.50 | 0.00 0.01 0.03 | 0.04 0.01 | 2.86 2.87", "Si2 | 0.00 -1.81 2.59 | 0.00 0.04 0.01 | 0.03 0.00 | 2.86 2.87", "Si3 | -1.57 0.91 2.59 | 0.04 -0.03 0.00 | 0.03 0.01 | 2.86 2.86", "Si4 | 1.57 0.91 2.59 | -0.04 -0.03 0.00 | 0.03 0.01 | 2.86 2.86"]}, "curves_in_HSE06": {"columns": "x | Q in u½Å | the cell's energy in eV above its own minimum, of Mg_Si(+1) | of Mg_Si(0). Brackets mark a point that the curve leaves out, as one charge's electrons are changing their state there or before it, and a dash one that wasn't obtained.", "points": ["-3.53 | -2.57 | 2.596 | –", "-2.59 | -1.89 | 1.400 | –", "-1.69 | -1.24 | 0.600 | –", "-0.82 | -0.60 | 0.140 | (0.348)", "0.00 | 0.00 | 0.000 | 0.238", "0.25 | 0.18 | 0.013 | 0.138", "0.50 | 0.36 | 0.052 | 0.062", "0.75 | 0.55 | 0.118 | 0.016", "1.00 | 0.73 | 0.209 | 0.000", "1.75 | 1.28 | 0.628 | 0.147", "2.51 | 1.83 | (1.189) | 0.611", "3.26 | 2.37 | – | 1.410", "4.03 | 2.94 | – | 2.610"]}, "host_crystal": {"primitive_cell_Å": ["3.0779 0.0000 0.0000", "-1.5390 2.6655 0.0000", "0.0000 0.0000 10.0772"], "supercell_matrix": [[0, 4, 0], [2, -1, -1], [-5, -2, 0]], "nearest_image_Å": 12.3, "means_over_directions_in_r²SCAN": {"optical_permittivity": 6.64, "static_permittivity": 10.0, "mean_longitudinal_optical_phonon_meV": 121}, "masses_of_one_band_and_valley_in_HSE06": {"electron": {"density_of_states": 0.35, "harmonic_mean": 0.34}, "hole": {"density_of_states": 1.6, "harmonic_mean": 0.68}}}, "run_times": ["HSE06 relaxation and search for lower electronic states in our DFT code, 3 runs (160 atoms): 23 to 43 s each on one H200.", "HSE06 in our DFT code: both charges' relaxations, the points of both curves, and the searches for lower electronic states (160 atoms): 212 s on one H200.", "HSE06 relaxation of the perfect supercell, and band edges in the primitive cell, in our DFT code (160 atoms): 12 s on one H200.", "HSE06 electron–phonon couplings with the band edges in our DFT code (160 atoms): 61 s on one H200.", "DD-r²SCAN in our DFT code: both charges' relaxations, the points of both curves, and the searches for lower electronic states (160 atoms): 254 s on one H200.", "DD-r²SCAN relaxation of the perfect supercell, and band edges in the primitive cell, in our DFT code (160 atoms): 15 s on one H100.", "HISS in our DFT code: both charges' relaxations, the points of both curves, and the searches for lower electronic states (160 atoms): 243 s on one H200.", "HISS relaxation of the perfect supercell, and band edges in the primitive cell, in our DFT code (160 atoms): 33 s on one H200.", "r²SCAN in our DFT code: both charges' relaxations, the points of both curves, and the searches for lower electronic states (160 atoms): 772 s on 32 vCPUs (AMD EPYC).", "r²SCAN relaxation of the perfect supercell, and band edges in the primitive cell, in our DFT code (160 atoms): 17 s on 32 vCPUs (AMD EPYC)."]}